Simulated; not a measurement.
{"formula": "Zr6AgAu", "space_group": "I4/mmm", "property": "plasma frequency and Fermi velocity", "method": {"name": "r²SCAN", "program": "The DFT code and BoltzTraP2 26.3.1", "known_error": "In our tests on 28 metals, its plasma frequencies missed the measured ones by 13% in the median and were mostly too high, most of all in the magnets Fe and FeSn, at 1.7 and 2.6 times the measured."}, "notes": ["BoltzTraP2 interpolated the bands from 5397 irreducible k-points. The sums over the Fermi surface are at 300 K, without spin–orbit coupling. The plasma frequency is Drude's, unscreened. All electrons are taken to have one mean free path λ, which isn't calculated. Correlations that make electrons heavier are left out."], "structure": {"cell": {"a": 4.546, "c": 16.695}, "sites": [["Zr", "4e", 0, 0, 0.2489], ["Zr", "8g", 0, 0.5, 0.1179], ["Ag", "2a", 0, 0, 0], ["Au", "2b", 0, 0, 0.5]], "relaxed_in": "r²SCAN", "starting_structure": "a calculated one from the Alexandria database"}, "values": {"plasma_frequency_eV": 3.14, "rms_fermi_velocity_1e5_m_per_s": 3.57, "resistivity_times_mean_free_path_1e-16_ohm_m2": 19.8, "lowest_plasma_frequency_eV": 2.8, "highest_plasma_frequency_eV": 3.3, "resistivity_times_mean_free_path_along_best_axis_1e-16_ohm_m2": 17.4, "resistivity_times_mean_free_path_along_worst_axis_1e-16_ohm_m2": 27.3}, "ground_state": {"method": "r²SCAN", "program": "dft", "energy_above_hull_meV_per_atom": 34, "magnetic_order": "none"}, "notes_on_the_results": {"notes": ["The plasma frequency is 3.30 eV in the ab plane and 2.80 along c, with a root mean square of 3.14. On their own k-mesh, these sums have 0.64 states per eV and atom at the Fermi level.", "The resistivity times λ is 17.4 × 10⁻¹⁶ Ω m² in the ab plane and 27.3 along c, with a harmonic mean of 19.8."]}, "run_times": {"this_property": ["r²SCAN single point with band energies, 2 runs (8 atoms, 243 k-points): 13 s (bands at 48 k-points) and 15 s (bands at 117 k-points) on 4 vCPUs (AMD EPYC).", "r²SCAN single point with band energies, 13 runs (8 atoms, 243 k-points): from 9 s (bands at 278 k-points) to 28 s (bands at 1,350 k-points) on 16 vCPUs (AMD EPYC), summing to 4.0 min.", "BoltzTraP2, band interpolation and Boltzmann transport, 5 runs (8 atoms, 8 bands): from 4 s (48 irreducible k-points) to 40 s (1,885 irreducible k-points) on 4 vCPUs (AMD EPYC), summing to 63 s.", "BoltzTraP2, band interpolation and Boltzmann transport (8 atoms, 8 bands, 5,397 irreducible k-points): 2.2 min on 32 vCPUs (AMD EPYC).", "Together these used 2.3 vCPU-hours."]}}